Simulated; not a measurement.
{"formula": "Sc3GeS2", "space_group": "Immm", "property": "surface energy and work function", "of": {"face": "(1 0 3)", "termination": "Sc3GeS2, with Sc3GeS2 at 2.66 Å beneath it as cut"}, "method": {"name": "r²SCAN on a slab", "program": "dft", "known_error": "In our r²SCAN tests, work functions were 0.2 eV too low on average and up to 0.7 (37 faces of 16 crystals), and five elements' mean surface energies within 21% of measurement; compounds' are untested."}, "notes": ["The surface stress is rough: in our test on one face of a metal, it went from 0.8 to 1.9 N/m with the mesh and the thickness.", "The cut breaks 9.4 Sc–S (2.66 Å) and 4.7 Sc–Ge (2.66 Å) bonds per nm², for the two new faces together.", "The slab is bare and stoichiometric. A learned potential (PET-OMat) chose its cut and starting positions, from which r²SCAN relaxed it. A reconstruction may have been missed, and no other thickness was tried."], "structure": {"cell": {"a": 3.76, "b": 5.318, "c": 11.309}, "sites": [["Sc", "2a", 0, 0, 0], ["Sc", "4i", 0, 0, 0.3337], ["Ge", "2d", 0.5, 0, 0.5], ["S", "4j", 0.5, 0, 0.1669]], "relaxed_in": "r²SCAN", "starting_structure": "a calculated one, made by putting other elements into a structure from the Materials Project or the Crystallography Open Database and relaxing it with the learned potential PET-OMat", "slab": {"atoms": 30, "thickness_A": 13.3, "surface_cell": {"a": 5.32, "b": 8.42, "gamma": 108.4}}}, "values": {"surface_energy_J_per_m2": 0.72, "work_function_eV": 3.4, "tensile_surface_stress_averaged_over_directions_N_per_m": 1.6, "outer_atoms_move_out_from_slab_middle_A": {"Sc": -0.15, "S": 0.02, "Ge": 0.23}}, "ground_state": {"method": "r²SCAN", "program": "dft", "energy_above_hull_meV_per_atom": 0, "magnetic_order": "none"}, "run_times": {"this_property": ["The learned potential PET-OMat, first guess at the structure, which DFT may not use (6 atoms): 7 s on 4 vCPUs (Intel Xeon).", "The learned potential PET-OMat, screening and relaxations of candidate slabs, 3 runs (at most 112 atoms): from 24 s (1 face) to 2.8 min (14 faces) on 16 vCPUs (AMD EPYC), summing to 3.7 min.", "r²SCAN relaxation in a fixed cell, 4 runs (cell with vacuum): from 20 s (18 atoms, 70 k-points, 4 steps) to 70 s (36 atoms, 30 k-points, 5 steps) on 16 vCPUs, summing to 2.9 min.", "r²SCAN single point, 2 runs: 84 s (6 atoms, 3,025 k-points) and 3.2 min (30 atoms, 121 k-points, cell with vacuum) on 4 vCPUs (Intel Xeon).", "r²SCAN single point, 6 runs: from 23 s (18 atoms, 165 k-points, cell with vacuum) to 40 s (12 atoms, 1,008 k-points) on 16 vCPUs, summing to 3.3 min.", "Together these used 3.0 vCPU-hours.", "These runs were for 4 cuts of its faces together."]}}